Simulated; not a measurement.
{"formula": "C5H4O4", "space_group": "Cmcm", "property": "electric field gradients and quadrupole couplings", "method": {"name": "r²SCAN+rVV10", "program": "dft", "known_error": "In our tests on 74 crystals, 83 quadrupole couplings of various elements lay typically 10% from the measured ones, and within 25% four times in five, though small ones can be far off."}, "notes": ["The gradients are for atoms at rest. Vzz is the tensor's principal value of largest size. A coupling is the size of eQVzz/h, for the isotope's tabulated quadrupole moment Q (Stone, IAEA, INDC(NDS)-0833, 2021). A site's number counts its element's sites in the structure's order.", "Our tests had no ²H. Where water or a CH₃, NH₃ or NH₄ group turns, a measured coupling is an average, and can be far smaller.", "The remaining notes are on the crystal's structure and ground state.", "In a crystal of molecules, the gap in r²SCAN+rVV10 was typically 35 to 45% narrower than by G₀W₀ in our tests."], "structure": {"cell": {"a": 9.673, "b": 8.931, "c": 5.89}, "sites": [["C", "4c", 0, 0.1846, 0.25], ["C", "8f", 0, 0.3357, 0.126], ["C", "8g", 0.1209, 0.0881, 0.25], ["H", "16h", 0.0955, 0.3582, 0.0364], ["O", "8g", 0.076, 0.9406, 0.25], ["O", "8g", 0.2428, 0.1114, 0.25]], "relaxed_in": "r²SCAN+rVV10", "starting_structure": "a measured one from the Crystallography Open Database"}, "values": {"sites": {"C1": {"Vzz_1e21_V_per_m2": -2.12, "asymmetry": 0.79}, "C2": {"Vzz_1e21_V_per_m2": 3.22, "asymmetry": 0.41}, "C3": {"Vzz_1e21_V_per_m2": -3.9, "asymmetry": 0.57}, "H": {"Vzz_1e21_V_per_m2": 2.78, "asymmetry": 0.06, "isotope": "2H", "quadrupole_coupling_size_MHz": 0.192, "highest_NQR_line_MHz": 0.147}, "O1": {"Vzz_1e21_V_per_m2": 26.3, "asymmetry": 0.61, "Vzz_axis": "towards a neighbouring O", "isotope": "17O", "quadrupole_coupling_size_MHz": 16.3, "highest_NQR_line_MHz": 4.59}, "O2": {"Vzz_1e21_V_per_m2": -12.6, "asymmetry": 0.14, "Vzz_axis": "at 87° to its shortest bond (to C)", "isotope": "17O", "quadrupole_coupling_size_MHz": 7.79, "highest_NQR_line_MHz": 2.33}}}, "ground_state": {"method": "r²SCAN+rVV10", "program": "dft", "energy_above_hull_meV_per_atom": 450, "magnetic_order": "none"}, "notes_on_the_results": {"notes": ["By Löwdin's projections, O1's p orbital along the axis of Vzz holds 1.02 electrons, and the two across it 1.69 each on average; O2's p orbital along the axis of Vzz holds 1.77 electrons, and the two across it 1.48 each on average. These counts move charge from anions to cations, so they compare only between sites with like neighbours, and to about 0.03 electron. In our tests such counts followed large changes of a gradient, but not always those of about 10%.", "The remaining notes are on the crystal's structure and ground state.", "Its volume ends 6% smaller than in the measured structure from which it began. The calculation leaves out thermal and zero-point expansion."]}, "run_times": {"this_property": ["r²SCAN+rVV10 single point with electric field gradients (26 atoms, 180 k-points): 6 s on 16 vCPUs (AMD EPYC).", "r²SCAN+rVV10 single point (26 atoms, 180 k-points): 9 s on 16 vCPUs (AMD EPYC).", "Together these used 4.0 vCPU-minutes."]}}